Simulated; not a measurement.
{"formula": "NaAuS", "space_group": "Ccce", "property": "orbital make-up of the electronic states", "method": {"name": "r²SCAN, with Löwdin's projections of the states", "program": "our DFT code", "known_error": "In our tests on 61 crystals, our DFT code and VASP agreed within 0.05 eV on a centre and 1 point on a share nine times in ten, but another choice of orbitals often changes a share by 10 to 60% of itself, and typically moves a centre by 0.1 eV, or by 0.3 for an early metal's d and 0.7 for a metal's p."}, "notes": ["Our DFT code projects the states on free atoms' orbitals, made orthogonal by Löwdin's method, and our own script averages over energy, so counts and shares are approximate.", "A shell's centre is the mean energy of the middle 80% of its filled states, over all its element's atoms, and its marks are the means around their 10% and 90% points. Its count includes its share of the bonds, so a formally empty shell has one too.", "Energies are from the valence-band top, and states are counted down to −12 eV, or −17 for S 3p. A shell may have gaps between its marks, so its centre is a mean and needn't be a level. Weight in a distant band can pull a mark far out, and the centre too.", "The shares of the highest filled and the lowest empty state are means over any states that are degenerate with them. Those within 0.3 eV can differ, since a flatter band nearby can outweigh that state.", "These states are calculated without spin–orbit coupling, which would split Au 5d.", "The remaining notes are on the crystal's structure and ground state.", "The gap in r²SCAN is typically 20 to 30% too narrow, by our tests."], "caution": "Some of these results are doubtful; see the notes after them.", "structure": {"origin_choice": 2, "cell": {"a": 14.696, "b": 21.18, "c": 7.095}, "sites": [["Na", "8e", 0.247, 0.25, 0.25], ["Na", "8f", 0, 0.1369, 0.25], ["Na", "16i", 0.188, 0.065, 0.0859], ["Au", "8d", 0, 0, 0], ["Au", "8g", 0, 0.25, 0.5291], ["Au", "16i", 0.1223, 0.1268, 0.7199], ["S", "16i", 0.1293, 0.0607, 0.4609], ["S", "16i", 0.1295, 0.1878, 0.9912]], "relaxed_in": "r²SCAN", "starting_structure": "a calculated one from the Materials Project"}, "values": {"filled_shells": {"Au 5d": {"electrons_per_atom": 9.6, "centre_eV": -2.9, "lower_mark_eV": -4.6, "upper_mark_eV": -1.3}, "S 3p": {"electrons_per_atom": 5.0, "centre_eV": -2.47, "lower_mark_eV": -5.2, "upper_mark_eV": -0.4}}, "shares_within_0.3_eV_of_the_valence_band_top_percent": {"S 3p": 63, "Au 5d": 30, "the rest": 7}, "shares_within_0.3_eV_of_the_conduction_band_bottom_percent": {"Au 5d": 11, "S 3p": 11, "the rest": 77}, "shares_of_the_highest_filled_state_percent": {"S 3p": 65, "Au 5d": 29, "the rest": 6}, "shares_of_the_lowest_empty_state_percent": {"Au 5d": 16, "S 3p": 8, "the rest": 76}}, "ground_state": {"method": "r²SCAN", "program": "our DFT code", "energy_above_hull_meV_per_atom": 0, "magnetic_order": "none"}, "notes_on_the_results": {"notes": ["The rest of the states lies in shells that aren't named, such as most elements' outer s, or in no orbital, as between the atoms. At the conduction-band bottom it is so large that the named shells are a poor description. Most metals' empty p shells aren't projected on, so their neighbours' counts and shares take in part of that weight."]}, "run_times": {"this_property": ["Our DFT code, r²SCAN single point with density of states (48 atoms, 36 k-points, 200-point k-mesh for the density of states): 3.4 min on 16 vCPUs (Intel Xeon)."]}}